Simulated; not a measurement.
{"formula": "Sr2CoWO6", "space_group": "C2/m", "property": "lattice thermal conductivity", "of": {"temperature_K": 300}, "method": {"name": "harmonic phonons by finite displacements in r²SCAN+U", "program": "Our DFT code for the forces and phonopy 4.13 for the interpolation, with our own scripts for the force constants and sums", "known_error": "In our tests of r²SCAN, 11 of 136 crystals with a measured structure had an imaginary mode, and in 7 crystals whose lowest mode was at 20i to 73i cm⁻¹, VASP's lay within 9 cm⁻¹ of it."}, "notes": ["Wavevectors q are in the reciprocal axes of the conventional cell.", "The values leave out spin–orbit coupling.", "The remaining notes are on the crystal's structure and ground state.", "A measured crystal that otherwise matches it is reported with a distortion to a lower symmetry, which the calculated one lacks.", "In our tests on oxides, the gap in r²SCAN with a U missed measured ones by 0.5 eV on average, and was about as often too wide as too narrow.", "r²SCAN+U can choose the wrong magnetic order, or give one to a crystal that really has none.", "With a U, an order of the d orbitals can distort a crystal far more than it really does."], "caution": "Some of these results are doubtful; see the notes after them.", "values": {"conductivity_W_per_m_K": null}, "structure": {"cell": {"a": 9.717, "b": 5.596, "c": 5.647, "beta": 125.52}, "sites": [["Sr", "4i", 0.2512, 0, 0.7556], ["Co", "2a", 0, 0, 0], ["W", "2d", 0, 0.5, 0.5], ["O", "4i", 0.2608, 0, 0.3175], ["O", "8j", 0.03, 0.2595, 0.7683]], "relaxed_in": "r²SCAN+U (U = 2.3 eV on Co and 3 eV on W)", "starting_structure": "a calculated one from the Materials Project"}, "ground_state": {"method": "r²SCAN+U", "program": "our DFT code", "energy_above_hull_meV_per_atom": 0, "magnetic_order": "antiferromagnetic"}, "notes_on_the_results": {"notes": ["No conductivity was calculated, since the Boltzmann equation needs every phonon to be real.", "There are imaginary modes at 1 of the 6 wavevectors that were calculated. The lowest calculated mode is 50i cm⁻¹ at the zone-boundary point q = (1, 0, 0). It has 60% of its kinetic energy on O and 40% on Sr. O moves furthest. So the crystal would distort at 0 K, unless zero-point motion prevents it. Heat can make such a structure stable, which harmonic phonons can't show.", "Its d or f orbitals are ordered, and how its modes split depends on which of their states the search found.", "The remaining notes are on the crystal's structure and ground state.", "The crystal's relaxation began in space group Fm-3m with 10 atoms in the primitive cell, and didn't keep that symmetry."]}, "run_times": {"this_property": ["Our DFT code, r²SCAN+U single point, 85 runs (spin-polarised): from 17 s (20 atoms, 64 k-points) to 1.8 min (40 atoms, 32 k-points) on 16 vCPUs (AMD EPYC), summing to 86 min.", "Our DFT code, PBEsol+U single point, 4 runs (20 atoms, spin-polarised): from 9 s (24 k-points, light settings) to 23 s (32 k-points) on 4 vCPUs (AMD EPYC), summing to 62 s.", "Our DFT code, PBEsol+U single point (20 atoms, 192 k-points, spin-polarised): 17 s on 16 vCPUs (AMD EPYC).", "Our DFT code, PBEsol+U search for the lowest filling of the orbitals, 2 runs (20 atoms, 15 k-points, spin-polarised, light settings): 9 to 58 s each on 4 vCPUs (AMD EPYC).", "Our DFT code, PBEsol+U relaxation (20 atoms, 32 k-points, spin-polarised, 5 steps): 15 s on 16 vCPUs (AMD EPYC).", "Our DFT code, PBEsol+U single point with band energies, 3 runs (20 atoms, 192 k-points, spin-polarised): from 17 s (bands at 10 k-points) to 32 s (bands at 91 k-points) on 16 vCPUs (AMD EPYC), summing to 71 s.", "Our DFT code, PBEsol+U DFPT permittivity and Born charges with their ground state (20 atoms, 64 k-points, further k-points of its own for the field's response, spin-polarised): 2.1 min on 16 vCPUs (AMD EPYC).", "phonopy, phonon spectrum and thermal properties from given force constants (10 atoms): 6 s on 4 vCPUs (AMD EPYC).", "phonopy, phonon density of states from given force constants (10 atoms): 4 s on 4 vCPUs (AMD EPYC).", "Together these used 24 vCPU-hours."]}}